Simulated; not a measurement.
{"formula": "TbO2", "space_group": "Fm-3m", "property": "relaxed structure and ground state", "method": {"name": "BLYP", "program": "dft", "in_general": "The crystal is relaxed with density functional theory in a plane-wave PAW code, using BLYP, a GGA functional, with spin. DFT starts from a learned potential's guess (PET-MAD or PET-OMat) where that lies near the starting structure, and from the starting structure too where the guess goes far. A few collinear magnetic orders are tried wherever a moment survives, and the relaxation keeps the starting symmetry unless such an order lowers it. All this is at 0 K, for perfectly ordered crystals, without zero-point energy, spin–orbit coupling, a Hubbard U or long-range dispersion forces.", "caveats": ["Its ground states have the 4f electrons of Tb in the valence, without multiplets, so a moment is a spin moment alone."]}, "values": {"volume_Å3_per_atom": 13.0, "density_g_per_cm3": 8.13, "formation_energy_eV_per_atom": -3.139, "band_gap_eV": 0.59, "least_direct_gap_eV": 0.63, "magnetic_order": "antiferromagnetic", "net_spin_moment_μB_per_formula_unit": 0.0, "largest_atomic_spin_moment_μB": 6.19}, "structure": {"cell": {"a": 5.384}, "sites": [["Tb", "4a", 0, 0, 0], ["O", "8c", 0.25, 0.25, 0.25]], "relaxed_in": "BLYP", "starting_structure": "a calculated one from the Materials Project", "before_relaxation": {"space_group": "Fm-3m", "cell": {"a": 5.472}, "sites": [["Tb", "4a", 0, 0, 0], ["O", "8c", 0.25, 0.25, 0.25]]}}, "notes_on_the_results": {"notes": ["Relaxed TbO₂: space group Fm-3m, 3 atoms in the primitive cell, 13.00 Å³ per atom, 8.13 g/cm³", "Neighbours: Tb has 8 O at 2.33 Å [TbO₈ cube]. O has 4 Tb at 2.33 Å. The shortest Tb–Tb distance is 3.81 Å.", "Formation energy: −3.139 eV per atom, from hcp Tb (space group P6_3/mmc, antiferromagnetic in BLYP) and O₂ molecules.", "Tb's 4f electrons are in the valence, without spin–orbit coupling or multiplets, so its moment is a spin moment alone.", "Magnetism: antiferromagnetic, with no net moment. Spins are opposed in half of the Tb–Tb pairs at 3.81 Å and in all at 5.38 Å. The spins form alternating (111) layers, 3.1 Å apart. The moments within atomic spheres, whose radii are about 0.4 of each atom's shortest bond and so grow with it, are Tb ±6.19, O ±0.13 μB.", "This is the lowest state found from five collinear starts. On the structure relaxed from parallel spins, rougher runs with fewer k-points give the states these energies in meV per Tb, by the share of Tb–Tb pairs that are opposed: this order (half at 3.81 Å and all at 5.39 Å), −24; 2/3 at 3.81 Å and 1/3 at 5.39 Å, −21; 2/3 at 3.81 Å and none at 5.39 Å, −15.9; 1/3 at 3.81 Å and 1/3 at 5.39 Å, −11.2; parallel, 0. With each relaxed and with the full k-points, this state lies 25 meV per Tb below parallel spins. In the list, the state at −15.9 is a metal.", "This order strains the crystal by up to 0.3%, which is averaged out in the structure above.", "Band gap (BLYP): 0.59 eV, indirect. The least direct gap is 0.63 eV. That is in the zone of the magnetic cell, which is twice as large as the crystal's primitive cell and folds its bands."]}, "run_times": {"this_calculation": ["The learned potential PET-OMat, first guess at the structure, which DFT may not use (3 atoms): 10 s on 4 vCPUs (Intel Xeon).", "BLYP single point, 10 runs (spin-polarised): from 2 s (3 atoms, 432 k-points, light settings) to 19 s (12 atoms, 128 k-points, light settings) on 4 vCPUs (Intel Xeon), summing to 66 s.", "BLYP relaxation, 2 runs (spin-polarised): 8 s (3 atoms, 432 k-points, 4 steps) and 24 s (6 atoms, 512 k-points, 6 steps) on 4 vCPUs.", "BLYP single point with band energies, 3 runs (6 atoms, 512 k-points, spin-polarised): from 10 s (bands at 15 k-points) to 20 s (bands at 155 k-points) on 4 vCPUs (Intel Xeon), summing to 41 s.", "Together these used 9.9 vCPU-minutes."]}}